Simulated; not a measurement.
{"formula": "Fe3Ni4Zn", "space_group": "Pmmm", "property": "magnetic ground state among collinear orders", "method": {"name": "r²SCAN", "program": "dft", "known_error": "On metals of V to Ni other than oxides and halides in our tests, it told rightly whether a magnet has a net moment or is an antiferromagnet in 82 of 96, made strong magnets' net moments 14% too large on average, and gave moments to 13 of 22 that have no magnetic order. Its competing phases and elements may have used any of our builds. Put on one zero, their energies agreed within 0.13 meV per atom in nine of ten, but about one magnetic run in fifty ended in another state."}, "notes": ["The moments are spins alone, and a site's is that within a sphere whose radius is about 0.4 of its atom's shortest bond.", "A label such as Fe1 counts that element's sites, in the structure's order.", "Moments that are too large can reverse the polarisation's sign, as they do in iron.", "r²SCAN puts the magnetic metals Cr, Fe and Co too low in energy beside many of their compounds, so one that has been made can seem unstable, most of all where that element is among its competing phases.", "In our tests r²SCAN made most magnetic metals' net moments too large, a few by over half. A weak moment can be several times too large, and even a large one may not be real."], "caution": "Some of these results are doubtful; see the notes after them.", "structure": {"cell": {"a": 3.453, "b": 3.63, "c": 7.245}, "sites": [["Fe", "1a", 0, 0, 0], ["Fe", "2r", 0, 0.5, 0.2445], ["Ni", "1f", 0.5, 0.5, 0], ["Ni", "1h", 0.5, 0.5, 0.5], ["Ni", "2s", 0.5, 0, 0.2455], ["Zn", "1c", 0, 0, 0.5]], "relaxed_in": "r²SCAN", "starting_structure": "a calculated one from the Alexandria database"}, "values": {"magnetic_order": "ferromagnetic", "kind_of_order_is_decided_in_this_method": true, "net_moment_μB_per_formula_unit": 11.12, "magnetisation_T": 1.43, "site_moments_μB": {"Fe1": 2.91, "Fe2": 3.05, "Ni1": 0.75, "Ni2": 0.61, "Ni3": 0.7, "Zn": -0.05}, "spin_polarisation_at_fermi_level_percent": -47, "list_of_orders": [{"order": "parallel spins", "energy_meV_per_magnetic_atom": 0}, {"order": "spins opposed in none of the Fe1–Fe2 pairs at 2.54 Å, none of the Fe1–Fe1 pairs at 3.45 Å, none of the Fe2–Fe2 pairs at 3.53 Å and all at 3.69 Å", "energy_meV_per_magnetic_atom": 22}, {"order": "spins opposed in half of the Fe1–Fe2 pairs at 2.54 Å, none of the Fe1–Fe1 pairs at 3.45 Å, all of the Fe2–Fe2 pairs at 3.53 Å and none at 3.69 Å", "energy_meV_per_magnetic_atom": 90}, {"order": "spins opposed in all of the Fe1–Fe2 pairs at 2.54 Å, all of the Fe1–Fe1 pairs at 3.45 Å, none of the Fe2–Fe2 pairs at 3.53 Å and none at 3.69 Å", "energy_meV_per_magnetic_atom": 100}]}, "ground_state": {"method": "r²SCAN", "program": "dft", "energy_above_hull_meV_per_atom": 47}, "notes_on_the_results": {"notes": ["By their coarse meshes of k-points, the list's energies can be several meV off.", "The polarisation is averaged over about 0.1 eV, and is negative since it favours the minority spin.", "This is the lowest state found from 18 collinear starts. The list's distances and energies, per Fe or Ni atom, are from rougher runs with fewer k-points, on the structure relaxed from parallel spins. With the two compared states relaxed and with the full k-points, the best other state lies 20 meV per Fe or Ni atom higher. The list leaves out further states, from +94 up."]}}